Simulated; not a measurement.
{"formula": "C6H3Li2N3O7", "space_group": "P2_1", "property": "surface energy and band edges", "of": {"face": "(1 2 1)", "terminations": ["O (out of Li2C7O6N4H4), with N at 0.98 Å, O at 1.12 Å, LiO2 (out of LiCO3N) at 1.75 Å, C (out of LiC) at 2.64 Å, LiCO2NH (out of Li2C7O6N4H4) at 3.22 Å, C (out of CO) at 3.66 Å, H (out of OH) at 3.78 Å and N at 4.14 Å beneath it as cut", "O (out of OH), with O (out of CO) at 0.22 Å, LiC6O4N3H3 (out of Li2C7O6N4H4) at 0.76 Å, Li (out of LiC) at 1.25 Å, O at 1.38 Å, H at 1.81 Å, CON (out of LiCO3N) at 2.02 Å, CO at 2.33 Å, C at 2.56 Å, OH at 3.18 Å, CO at 3.36 Å, Li2C7O5N4H4 (out of Li2C7O6N4H4) at 3.89 Å and LiC at 4.38 Å beneath it as cut"]}, "method": {"name": "r²SCAN+rVV10 on a slab", "program": "dft"}, "notes": ["The cut isn't flat, but goes round some atoms.", "The cut breaks 5.9 Li–O (1.96 to 2.08 Å) and 0.7 Li–N (2.14 Å) bonds per nm², for the two new faces together.", "The slab's two sides differ, so its energy and stress are their means, and any pair of numbers is in the order of the terminations.", "The slab is bare and stoichiometric. A learned potential (PET-OMat) chose its cut and starting positions, from which r²SCAN+rVV10 relaxed it, with its middle held.", "The remaining notes are on the crystal's structure and ground state.", "The gap in r²SCAN+rVV10 is typically 20 to 30% too narrow, by our tests."], "caution": "Some of these results are doubtful; see the notes after them.", "values": {"mean_surface_energy_J_per_m2": null, "ionisation_energy_eV": null, "electron_affinity_eV": null}, "structure": {"cell": {"a": 4.637, "b": 15.447, "c": 5.984, "beta": 96.22}, "sites": [["Li", "2a", 0.1692, 0, 0.3032], ["Li", "2a", 0.2663, 0.9301, 0.8617], ["C", "2a", -0.0008, 0.261, 0.0615], ["C", "2a", 0.1037, 0.1764, 0.1024], ["C", "2a", 0.0597, 0.3234, 0.8754], ["C", "2a", 0.1444, 0.6689, 0.5857], ["C", "2a", 0.2541, 0.7518, 0.6304], ["C", "2a", 0.2954, 0.1227, 0.9631], ["O", "2a", 0.0812, 0.8911, 0.1407], ["O", "2a", -0.0097, 0.4705, 0.4049], ["O", "2a", 0.3112, 0.0446, 1.0066], ["O", "2a", 0.2507, 0.3038, 0.744], ["O", "2a", 0.4282, 0.1602, 0.8147], ["O", "2a", 0.3659, 0.4154, 0.2729], ["O", "2a", 0.4146, 0.491, 0.5815], ["N", "2a", -0.0278, 0.6321, 0.7203], ["N", "2a", 0.1824, 0.7961, 0.8049], ["N", "2a", 0.2616, 0.4588, 0.4197], ["H", "2a", 0.2006, 0.6321, 0.4426], ["H", "2a", 0.3428, 0.2367, 0.7814], ["H", "2a", 0.4002, 0.7832, 0.5257]], "relaxed_in": "r²SCAN+rVV10", "starting_structure": "a measured one from the Crystallography Open Database", "slab": {"atoms": 168, "thickness_A": 12.7, "surface_cell": {"a": 7.96, "b": 17.03, "gamma": 96.1}}}, "ground_state": {"method": "r²SCAN+rVV10", "program": "dft", "energy_above_hull_meV_per_atom": 351, "magnetic_order": "none"}, "notes_on_the_results": {"notes": ["More than 3.5 Å below the face, neighbouring atoms move 0.8 Å against each other as the slab relaxes, so it may no longer be a piece of this crystal. So its figures are unreliable, and none is given as a value.", "The remaining notes are on the crystal's structure and ground state.", "Its volume ends 5% smaller than in the measured structure from which it began."], "on_the_method": {"known_error": "None applies, since it gives no value."}}, "run_times": {"this_property": ["The learned potential PET-OMat, first guess at the structure, which DFT may not use (42 atoms): 26 s on 4 vCPUs (Intel Xeon).", "The learned potential PET-OMat, screening and relaxations of candidate slabs, 6 runs: from 15 s (at most 128 atoms) to 22 min (at most 128 atoms, 12 faces) on 16 vCPUs, summing to 58 min.", "r²SCAN+rVV10 single point, 14 runs: from 14 s (42 atoms, 48 k-points) to 2.6 min (210 atoms, 6 k-points, cell with vacuum) on 16 vCPUs, summing to 14 min.", "r²SCAN+rVV10 relaxation in a fixed cell, 5 runs (cell with vacuum): from 2.5 min (210 atoms, 6 k-points, 9 steps) to 4.2 min (168 atoms, 3 k-points, 20 steps) on 16 vCPUs (AMD EPYC), summing to 16 min.", "r²SCAN+rVV10 single point with band energies, 4 runs: from 7 s (42 atoms, 20 k-points, bands at 1 k-point) to 3.2 min (210 atoms, 6 k-points, bands at 14 k-points, cell with vacuum) on 16 vCPUs (AMD EPYC), summing to 6.5 min.", "HSE06 single point with band energies (42 atoms, 20 k-points, bands at 4 k-points): 42 s on 16 vCPUs (Intel Xeon).", "HSE06 single point, 2 runs (126 atoms, 2 k-points, cell with vacuum): 83 to 95 s each on 16 vCPUs (AMD EPYC).", "Together these used 26 vCPU-hours.", "These runs were for 5 cuts of its faces together."]}}